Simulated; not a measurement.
{"formula": "Nb2RhPt9", "space_group": "P4/mmm", "property": "electric field gradients and quadrupole couplings", "method": {"name": "r²SCAN", "program": "our DFT code", "known_error": "In our tests on 74 crystals, none a known magnet or with a U, 83 quadrupole couplings lay typically 10% from the measured ones, but small ones can be far off, and in four salts with nearly degenerate d orbitals Fe's Mössbauer splittings were mostly 1.6 to 3 times too large."}, "notes": ["The gradients are for atoms at rest. Vzz is the tensor's principal value of largest size. A coupling is the size of eQVzz/h, for the isotope's tabulated quadrupole moment Q (Stone, IAEA, INDC(NDS)-0833, 2021). A site's number counts its element's sites in the structure's order. The gradients are calculated with harder PAW data than usual, which can change the gradients at elements other than Pt by about a tenth.", "Spin–orbit coupling is left out, which can move the gradients at and beside Pt. In our tests it moved some heavy elements' by next to nothing, and Bi's in Bi₂Se₃ by over half.", "The gradients are those of the magnetic state, whose order, uneven filling of the orbitals or slight distortion can give a site a gradient or an asymmetry that the structure's symmetry forbids. Where it makes a site's atoms differ, the largest is given. An NQR line leaves out the hyperfine field of that order, which would split it.", "The remaining notes are on the crystal's structure and ground state.", "The magnetic orders were compared without spin–orbit coupling, which is strong on Rh, and can change which is lowest."], "caution": "Some of these results are doubtful; see the notes after them.", "values": {"sites": {"Nb": {"Vzz_1e21_V_per_m2": -0.54, "asymmetry": 0.02, "isotope": "93Nb", "quadrupole_coupling_size_MHz": 4.21, "highest_NQR_line_MHz": 0.702}, "Rh": {"Vzz_1e21_V_per_m2": -1.36, "asymmetry": 0.64}}}, "structure": {"cell": {"a": 3.967, "c": 11.769}, "sites": [["Nb", "2g", 0, 0, 0.3244], ["Rh", "1a", 0, 0, 0], ["Pt", "1c", 0.5, 0.5, 0], ["Pt", "2e", 0, 0.5, 0.5], ["Pt", "2h", 0.5, 0.5, 0.3347], ["Pt", "4i", 0, 0.5, 0.1698]], "relaxed_in": "r²SCAN", "starting_structure": "a calculated one from the Alexandria database"}, "ground_state": {"method": "r²SCAN", "program": "our DFT code", "energy_above_hull_meV_per_atom": 65, "magnetic_order": "antiferromagnetic"}, "notes_on_the_results": {"notes": ["At Pt1, a coarser mesh of k-points changes the gradient by 15%.", "By Löwdin's projections, Pt2's d orbitals hold 8.95 electrons, and dxy + dx²−y² − (dxz + dyz)/2 − dz² is −0.01, with z along the axis of Vzz; Pt3's d orbitals hold 8.93 electrons, and dxy + dx²−y² − (dxz + dyz)/2 − dz² is −0.03, with z along the axis of Vzz; Pt4's d orbitals hold 8.90 electrons, and dxy + dx²−y² − (dxz + dyz)/2 − dz² is −0.04, with z along the axis of Vzz. These counts move charge from anions to cations, so they compare only between sites with like neighbours, and to about 0.03 electron. A positive imbalance makes Vzz more positive, but uneven p orbitals, which aren't counted, often outweigh it.", "The gradient at Pt1, Pt2, Pt3 and Pt4 is what is left of large parts that cancel. In our repeats of gradients over 0.3 × 10²¹ V/m² that passed our other checks, our DFT code's and VASP's sizes differed by over a quarter at 3 of 36 sites of Pd and 12 of 55 of Pt.", "At Nb and Rh, a coarser mesh of k-points may change the gradient by up to a quarter, or by 0.04 × 10²¹ V/m² where it is small.", "The remaining notes are on the crystal's structure and ground state.", "Only some starts reach its moments, and DFT often gives such a metal moments that the real one lacks, so this one's may not be real."]}, "run_times": {"this_property": ["Our DFT code, r²SCAN single point with electric field gradients, 2 runs (24 atoms, spin-polarised, 800 eV cutoff): 6.8 min (280 k-points) and 7.2 min (528 k-points) on 16 vCPUs.", "Our DFT code, r²SCAN single point (24 atoms, 400 k-points, spin-polarised): 2.7 min on 16 vCPUs (Intel Xeon).", "Together these used 4.4 vCPU-hours."]}}